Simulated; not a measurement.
{"formula": "Hf2ZrCo4As4", "space_group": "Pm", "property": "relaxed structure and formation energy", "method": {"name": "r²SCAN", "program": "dft", "known_error": "On magnetic metals in our tests, it missed measured formation enthalpies by 0.08 eV per atom and volumes by 2% on average. Its competing phases and elements may have used any of our builds. Put on one zero, their energies agreed within 0.13 meV per atom in nine of ten, but about one magnetic run in fifty ended in another state."}, "notes": ["A learned potential took the relaxation's first steps, and DFT finished it. No distortion of lower symmetry was looked for, except any that an order of spins or orbitals brings, so the crystal may be unstable against one.", "The values with spin–orbit coupling rest on a further run, with no atom moved and the spins started along c. All the others leave it out.", "The hull is built from a list of measured and predicted phases of these elements, in the same method. Most of those were relaxed by a learned potential and then loosely by DFT, which in a few left the potential's cell as it was.", "In our tests the cohesive energies of 22 transition metals missed by 0.4 eV per atom on average, and a compound carries its elements' errors in proportion.", "The states at the Fermi level are averaged over about 0.1 eV.", "A label such as Hf1 counts that element's sites, in the structure's order.", "Our list of phases has no other structure of this formula, so none was compared.", "r²SCAN puts the magnetic metals Cr, Fe and Co too low in energy beside many of their compounds, so one that has been made can seem unstable, most of all where that element is among its competing phases. In our tests, the formation energies of CoSb, Co₂P, Zr₂Co, HfCo₂, FeGe, FeSi and Cr₃Si lay about 0.1 to 0.2 eV per atom above measured ones, but those of Pt's alloys with Cr or Fe (CrPt₃, FePt, FePt₃ and Fe₃Pt) lay about as far below.", "r²SCAN can give a metal moments that are too large, or that the real one lacks, and can choose the wrong order."], "caution": "Some of these results are doubtful; see the notes after them.", "values": {"formation_energy_eV_per_atom": -0.647, "energy_above_hull_meV_per_atom": 80, "cohesive_energy_eV_per_atom": 5.08, "band_gap_eV": 0.0, "states_at_fermi_level_per_eV_per_atom": 0.33, "unenhanced_sommerfeld_coefficient_mJ_per_K2_per_mol_of_atoms": 0.78, "density_g_per_cm3": 9.43, "volume_Å3_per_atom": 15.74, "magnetic_order": "antiferromagnetic", "kind_of_order_is_decided_in_this_method": false, "net_moment_μB_per_formula_unit": 0.0, "formation_energy_with_spin_orbit_eV_per_atom": -0.648, "band_gap_with_spin_orbit_eV": 0.0, "states_at_fermi_level_with_spin_orbit_per_eV_per_atom": 0.34, "dimensions_of_bonding": 3, "is_polar": true, "nearest_neighbours_Å": {"Co–As": 2.31, "Hf–As": 2.64, "Hf–Co": 2.71, "Zr–Co": 2.73}, "neighbours": {"Hf1": "5 As (1 at 2.64, 2 at 2.69 and 2 at 2.74 Å), 6 Co at 2.76 to 2.99 Å and 2 Hf at 3.29 and 3.34 Å [1 more As at 3.58 Å]", "Hf2": "6 Co at 2.71 to 2.92 Å, 5 As (2 at 2.75, 2 at 2.79 and 1 at 2.80 Å), 2 Hf at 3.29 and 3.34 Å and 2 Zr at 3.34 Å [1 more As at 3.54 Å]", "Zr": "6 Co at 2.73 to 3.06 Å, 6 As (5 at 2.76 to 2.78 and 1 at 3.20 Å) and 2 Hf at 3.34 Å [ZrAs₆ octahedron, uneven bonds, angles 80 to 106°]", "Co1": "4 As (2 at 2.31, 1 at 2.41 and 1 at 2.48 Å), 2 Hf at 2.71 and 2.91 Å, 2 Zr at 2.73 Å and 2 Co at 2.75 Å [CoAs₄ tetrahedron, angles 105 to 114°]", "Co2": "4 As (2 at 2.32 and 2 at 2.36 Å), 2 Hf at 2.76 and 2.91 Å, 2 Co at 2.84 Å and 2 Zr at 3.06 Å", "Co3 and Co4": "4 As at 2.39 to 2.50 Å, 2 Co at 2.75 to 2.84 Å, 1 Zr at 2.76 to 2.90 Å and 4 Hf at 2.84 to 2.99 Å", "As1 and As2": "4 Co at 2.36 to 2.48 Å, 2 Zr at 2.76 to 2.78 Å and 1 Hf at 2.64 to 2.80 Å", "As3": "4 Co (2 at 2.31, 1 at 2.42 and 1 at 2.50 Å), 4 Hf (2 at 2.69 and 2 at 2.79 Å) and 1 Zr at 3.20 Å", "As4": "4 Co (2 at 2.32, 1 at 2.41 and 1 at 2.47 Å), 4 Hf (2 at 2.74 and 2 at 2.75 Å) and 1 Zr at 2.77 Å"}, "shortest_distances_of_other_pairs_Å": {"Zr–Zr": 3.87}, "lowest_mixture_of_other_formulas": [{"formula": "HfCoAs", "space_group": "F-43m", "share_of_atoms": 0.545, "formation_energy_eV_per_atom": -0.818, "structure_is_from": "Alexandria"}, {"formula": "ZrCoAs", "space_group": "F-43m", "share_of_atoms": 0.273, "formation_energy_eV_per_atom": -0.89, "structure_is_by_analogy": true}, {"formula": "CoAs2", "space_group": "P2_1/c", "share_of_atoms": 0.136, "formation_energy_eV_per_atom": -0.277, "structure_is_from": "the Materials Project"}, {"formula": "Co", "share_of_atoms": 0.045}], "energy_above_that_mixture_meV_per_atom": 80}, "structure": {"cell": {"a": 6.326, "b": 3.867, "c": 7.081, "beta": 91.53}, "sites": [["Hf", "1a", 0, 0, 0], ["Hf", "1a", 0.4913, 0, 0.8594], ["Zr", "1b", 0.5228, 0.5, 0.4772], ["Co", "1a", 0.3901, 0, 0.2282], ["Co", "1a", 0.8624, 0, 0.6262], ["Co", "1b", 0.1721, 0.5, 0.7317], ["Co", "1b", 0.6664, 0.5, 0.1127], ["As", "1a", 0.2203, 0, 0.5398], ["As", "1a", 0.7645, 0, 0.302], ["As", "1b", 0.2862, 0.5, 0.0726], ["As", "1b", 0.7898, 0.5, 0.7939]], "relaxed_in": "r²SCAN", "before_relaxation": {"source": "a calculated one from the Open Quantum Materials Database", "space_group": "Pm", "cell": {"a": 6.331, "b": 3.848, "c": 7.149, "beta": 91.05}, "sites": [["Hf", "1a", 0, 0, 0], ["Hf", "1a", 0.4878, 0, 0.8601], ["Zr", "1b", 0.5316, 0.5, 0.4814], ["Co", "1a", 0.3953, 0, 0.2305], ["Co", "1a", 0.8685, 0, 0.6257], ["Co", "1b", 0.1763, 0.5, 0.7394], ["Co", "1b", 0.6677, 0.5, 0.1106], ["As", "1a", 0.222, 0, 0.5377], ["As", "1a", 0.7709, 0, 0.3027], ["As", "1b", 0.2828, 0.5, 0.0836], ["As", "1b", 0.7923, 0.5, 0.7929]]}}, "notes_on_the_results": {"notes": ["Through its 5 As, Hf1 shares edges with 4 Hf and 6 Co, and corners with 4 Hf (Hf–As–Hf 136 to 137°), 6 Zr and 8 Co. Through its 5 As, Hf2 shares edges with 4 Hf, 2 Zr and 6 Co, and corners with 4 Hf (Hf–As–Hf 136 to 137°), 2 Zr and 8 Co. Through its 6 As, Zr shares faces with 3 Co, edges with 2 Hf, 2 Zr and 3 Co, and corners with 8 Hf and 9 Co. Through its 4 As, each Co shares faces with 0 to 2 Zr, edges with 2 to 4 Hf, 0 to 2 Zr and 2 Co, and corners with 2 to 6 Hf, 0 to 4 Zr and 8 Co (Co–As–Co 106 to 132°).", "The formation energy is relative to hcp Hf, ω-Zr (lower in r²SCAN than its usual form), ferromagnetic fcc Co (lower in r²SCAN than its usual form) and black As (not its usual form).", "The magnetic order is undecided, since the lowest states are too close to rank with confidence."]}, "run_times": {"relaxation_and_ground_state": ["The learned potential PET-OMat, first guess at the structure, which DFT may not use (11 atoms): 9 s on 4 vCPUs (AMD EPYC).", "r²SCAN single point, 2 runs (11 atoms): 43 s (180 k-points, light settings) and 51 s (48 k-points, spin-polarised) on 4 vCPUs (Intel Xeon).", "r²SCAN single point, 31 runs (spin-polarised): from 11 s (11 atoms, 180 k-points, light settings) to 4.8 min (22 atoms, 96 k-points, light settings) on 16 vCPUs, summing to 42 min.", "r²SCAN relaxation, 3 runs (spin-polarised, 6 steps): from 37 s (11 atoms, 216 k-points) to 52 s (22 atoms, 108 k-points) on 16 vCPUs (AMD EPYC), summing to 2.3 min.", "r²SCAN single point, 7 runs (spin-polarised, light settings): from 2.3 min (11 atoms, 180 k-points) to 17 min (22 atoms, 90 k-points) on 16 vCPUs, summing to 43 min.", "r²SCAN single point with band energies (22 atoms, 256 k-points, bands at 211 k-points, spin-polarised): 3.0 min on 16 vCPUs (AMD EPYC).", "r²SCAN single point with density of states (22 atoms, 70 k-points, 560-point k-mesh for the density of states, spin-polarised): 3.1 min on 16 vCPUs (Intel Xeon).", "r²SCAN+SOC single point with density of states (22 atoms, 70 k-points, 560-point k-mesh for the density of states): 4.9 min on 16 vCPUs (AMD EPYC).", "Together these used 26 vCPU-hours."]}}